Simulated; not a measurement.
{"formula": "Cr2TiO4", "space_group": "I4_1/amd", "property": "lattice thermal conductivity", "of": {"temperature_K": 300}, "method": {"name": "the phonons' Boltzmann equation with three-phonon, four-phonon and isotope scattering but none by spins, and wave-like tunnelling between branches, on forces from r²SCAN+U", "program": "The DFT code, phono3py 4.13 and FourPhonon 1.3, with our own scripts for the force constants", "known_error": "In our test of r²SCAN near 300 K on 44 crystals that are bonded in three dimensions, it lay typically 13% above single crystals' measured values and 50% above polycrystals', and one in ten was off by a factor of 2. None of those was a metal or a magnet, or held hydrogen."}, "notes": ["The crystal is taken as perfectly ordered, and any mixing of its elements on one kind of site, as in a solid solution, would usually lower the conductivity, and greatly if their masses differ widely.", "The conductivity is a mean over directions, for the perfect lattice as it is at 0 K, whether or not that survives to this temperature.", "The force constants were fitted to the forces in 38 randomly displaced supercells, with Born charges found by perturbation theory with PBEsol+U, on the crystal as relaxed in that, with a U of 2.8 eV on Cr.", "The strongest bonds set the cubic forces' share, which says little of a loosely held atom.", "The carriers' medians are weighted by the heat that each mode carries, and that of the free path needn't be the product of the other two. These medians follow whichever modes still carry the heat, so more scattering can raise them.", "The carriers' speed along a direction is only its part that way, and the figures that name no direction are of the mean.", "Branches are counted from the lowest at each wavevector.", "The phonons' mesh has 490 wavevectors, and a listed mode's share of the heat is that of all its equivalent wavevectors together. The modes nearest Γ also stand for the longer waves that the mesh misses, so their shares, and those of the lowest frequencies, depend on the mesh. The four-phonon rates are sampled at random, so the lifetime and share of a mode that is scattered mostly that way can be far off.", "Tunnelling between branches is in the conductivity, and is left out of the shares of the heat and of the medians.", "The heat capacity and the diffusivity too are the vibrations' alone.", "Wavevectors q are in the reciprocal axes of the conventional cell.", "The remaining notes are on the crystal's structure and ground state.", "In our tests on oxides, the gap in r²SCAN with a U missed measured ones by 0.5 eV on average, and was about as often too wide as too narrow.", "r²SCAN+U can choose the wrong magnetic order, or give one to a crystal that really has none."], "caution": "The crystal's structure or ground state is in some doubt; see the notes after the results.", "values": {"conductivity_W_per_m_K": 8.3, "conductivity_by_axis_W_per_m_K": {"a": 12, "b": 12, "c": 1.7}, "isotopically_pure_conductivity_W_per_m_K": 8.3, "conductivity_in_100_nm_grains_W_per_m_K": 6.4, "conductivity_by_axis_within_one_100_nm_grain_W_per_m_K": {"a": 9.0, "b": 9.0, "c": 1.2}, "frequency_below_which_heat_is_carried_in_100_nm_grains_cm-1": {"50%": 106, "90%": 312}, "percent_of_heat_by_the_lowest_three_branches_in_100_nm_grains": 43, "lattice_thermal_diffusivity_mm2_per_s": 3.2, "isochoric_heat_capacity_MJ_per_m3_K": 2.57, "heat_carriers": {"median_free_path_nm": 14, "median_speed_km_per_s": 3.1, "median_lifetime_ps": 5.0, "percent_of_heat_capacity_that_carries_half_the_heat": 3.1}, "heat_carriers_along_the_best_direction": {"median_speed_km_per_s": 2.5, "median_lifetime_ps": 4.8, "percent_of_heat_capacity_that_carries_half_the_heat": 2.0}, "heat_carriers_along_the_worst_direction": {"median_speed_km_per_s": 1.3, "median_lifetime_ps": 9.2, "percent_of_heat_capacity_that_carries_half_the_heat": 0.39}, "frequency_below_which_heat_is_carried_cm-1": {"50%": 93, "90%": 248}, "percent_of_heat_by_frequency_cm-1": {"0 to 50": 19, "50 to 100": 36, "100 to 150": 20, "150 to 200": 11, "200 to 250": 4, "250 to 300": 2, "300 to 350": 3, "over 350": 5}, "percent_of_heat_by_branch": {"1": 14, "2": 22, "3": 18, "4": 6, "5": 2, "6": 3, "7 to 42": 36}, "modes_that_carry_the_most_heat": [{"branch": 3, "at": "q = (1/7, 0, 0)", "equivalent_wavevectors": 4, "frequency_cm-1": 67, "speed_km_per_s": 7.8, "lifetime_ps": 16, "percent_of_heat": 4.9}, {"branch": 2, "at": "q = (1/7, 0, 0)", "equivalent_wavevectors": 4, "frequency_cm-1": 32, "speed_km_per_s": 3.9, "lifetime_ps": 48, "percent_of_heat": 3.7}, {"branch": 3, "at": "q = (1/7, 0, 1/5)", "equivalent_wavevectors": 8, "frequency_cm-1": 71, "speed_km_per_s": 7.4, "lifetime_ps": 7.3, "percent_of_heat": 3.2}, {"branch": 2, "at": "q = (1/7, 1/7, 0)", "equivalent_wavevectors": 4, "frequency_cm-1": 50, "speed_km_per_s": 4.1, "lifetime_ps": 44, "percent_of_heat": 3.2}, {"branch": 2, "at": "q = (1/7, 1/7, 1/5)", "equivalent_wavevectors": 8, "frequency_cm-1": 52, "speed_km_per_s": 3.9, "lifetime_ps": 28, "percent_of_heat": 3.1}, {"branch": 2, "at": "q = (1/7, 0, 1/5)", "equivalent_wavevectors": 8, "frequency_cm-1": 36, "speed_km_per_s": 3.5, "lifetime_ps": 30, "percent_of_heat": 3.0}, {"branch": 2, "at": "q = (2/7, 1/7, 1/5)", "equivalent_wavevectors": 16, "frequency_cm-1": 75, "speed_km_per_s": 3.2, "lifetime_ps": 12, "percent_of_heat": 1.5}, {"branch": 4, "at": "q = (1/7, 1/7, 2/5)", "equivalent_wavevectors": 8, "frequency_cm-1": 99, "speed_km_per_s": 6.1, "lifetime_ps": 5.4, "percent_of_heat": 1.2}], "heat_capacity_weighted_anharmonic_linewidth_percent_of_frequency": 1.7, "cubic_forces_at_classical_thermal_displacements_percent_of_harmonic": 17, "four_phonon_percent_of_heat_carrying_phonons_scattering": 23, "tunnelling_percent_of_conductivity": 7}, "structure": {"origin_choice": 2, "cell": {"a": 5.754, "c": 10.396}, "sites": [["Cr", "8c", 0, 0, 0], ["Ti", "4b", 0, 0.25, 0.375], ["O", "16h", 0, 0.0107, 0.7263]], "relaxed_in": "r²SCAN+U (U = 1 eV on Cr and 1.4 eV on Ti)", "starting_structure": "a calculated one from the Open Quantum Materials Database"}, "ground_state": {"method": "r²SCAN+U", "program": "dft", "energy_above_hull_meV_per_atom": 113, "magnetic_order": "antiferromagnetic"}, "notes_on_the_results": {"notes": ["The forces are those of the antiferromagnetic state that was calculated, at 0 K. Its spins or orbitals then have less symmetry than the crystal, so the fit averages the force constants over their domains, and misses the harmonic forces by 1.5%. Heat that the spins carry is left out, and so is their scattering of phonons. That scattering would lower the lattice's part, above all where the spins are disordered. In our test at 300 K, MnF₂, MnO and MnTe, and NiO and Fe₂O₃ with a U, came out at 0.7 to 1.4 times their measured conductivities, but Cr₂O₃ at 3.4 times.", "The conductivity would be 40% higher without four-phonon scattering, and 2% lower in the relaxation-time approximation.", "Our own correction for the longest sound waves, which phono3py's mesh samples poorly, gives 10% of the conductivity.", "The grains' walls are taken to scatter every phonon. The conductivity in grains includes 0.58 W/(m K) of tunnelling, which was calculated again with the walls' scattering added to the modes' widths. The values by axis within one grain include tunnelling.", "Tunnelling isn't calculated again for the mean values without four-phonon scattering and with one isotope of each element, but is held at 0.57 W/(m K).", "By the fitted force constants, the lowest optical mode at Γ is 114 cm⁻¹, moving the atoms mostly along c, with 94% of its kinetic energy on Cr; and the lowest mode of the waves that double the cell, at the zone-boundary point q = (0, 0, 1), is 56 cm⁻¹, with 51% of its kinetic energy on Cr and 44% on O. A mode can be low because its atoms are heavy, so these shares needn't show which atom is held most loosely.", "A separate calculation of its harmonic spectrum, by frozen waves, found no imaginary mode at its own wavevectors.", "The remaining notes are on the crystal's structure and ground state.", "The lowest calculated mixture of competing phases rests on the fitted energy of Cr, with which that metal's compounds are usually off by 0.1 eV for each of its atoms, and seldom by over 0.3. Alloys and other metal-rich compounds of Cr are left out in r²SCAN+U, and one of them might lower the mixture.", "In its magnetic order, a distortion shifts atoms by up to 0.02 Å, which is averaged out in the structure that is given."]}, "run_times": {"this_property": ["Drawing of randomly displaced supercells: 2 s on 4 vCPUs (AMD EPYC).", "r²SCAN+U single point, 42 runs (spin-polarised): from 44 s (112 atoms, 4 k-points) to 3.9 min (140 atoms, 12 k-points) on 16 vCPUs, summing to 65 min.", "PBEsol+U single point, 3 runs (28 atoms, spin-polarised): from 22 s (36 k-points) to 46 s (128 k-points) on 4 vCPUs (AMD EPYC), summing to 91 s.", "PBEsol+U search for the lowest filling of the orbitals (28 atoms, 8 k-points, spin-polarised, light settings): 8 s on 4 vCPUs (AMD EPYC).", "PBEsol+U relaxation (28 atoms, 36 k-points, spin-polarised, 7 steps): 23 s on 16 vCPUs (AMD EPYC).", "PBEsol+U single point with band energies, 3 runs (28 atoms, 128 k-points, spin-polarised): from 18 s (bands at 6 k-points) to 37 s (bands at 42 k-points) on 16 vCPUs (AMD EPYC), summing to 74 s.", "PBEsol+U DFPT permittivity and Born charges with their ground state (28 atoms, 75 k-points, further k-points of its own for the field's response, spin-polarised): 58 s on 16 vCPUs (AMD EPYC).", "phono3py and FourPhonon, phonon Boltzmann transport with three-phonon scattering and randomly sampled four-phonon processes, after a fit of force constants to given forces (14 atoms, 490 three-phonon q-points): 3.1 min on 16 vCPUs (AMD EPYC).", "Together these used 19 vCPU-hours."]}}